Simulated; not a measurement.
{"material": "amorphous Ta₀.₈Hf₀.₂O₂.₄ on monolayer WSe₂", "family": "amorphous insulators on monolayer channels", "design": {"channel": "WSe2", "host": "Ta", "guest": "Hf", "share": 0.2, "nitrogen": 0}, "what": "one cell of amorphous Ta₀.₈Hf₀.₂O₂.₄", "formula": "Hf6Ta24O72", "method": "Quenched from the melt with the learned potential PET-MAD, which also gave the vibrations, and relaxed with its cell in r²SCAN (our DFT code). The gap with vibrations is from one snapshot, so its difference from the gap at rest is noisy. A gap is at Γ. It passes over one filled level for every 20 anions, and up to as many empty ones that are spread over fewer than ten atoms. The optical permittivity is from r²SCAN in VASP.", "check_against_measurements": {"summary": "This method failed its check, against 20 barriers for holes by photoemission on MoS₂ and WS₂ of one or more layers. A change of insulator was 1.31 eV off (root mean square), where 0.5 was allowed and predicting no change gives 1.28. The values were 1.0 eV off, and the worst, one each of TiO₂ and ZnO, 2.5 eV. Three changes of channel on silica were 0.95 eV off, against 0.57. Six conduction edges by internal photoemission were from 0.4 eV too low to 1.4 eV too high. These figures are from before hydrogen was tethered to the anions in the melt. The channel's gap, which the barrier for electrons subtracts, is unchecked, as are the density, the permittivity and the bonds.", "properties": {}}, "caveats": ["By our own rule, a cell is partly crystallised if its cations' strongest Bragg peak is over half a perfect crystal's. Glassy ones have 0.15 to 0.4 of it, and some lie between.", "The hybrid's gaps of these glasses can miss those of real films by about 2 eV either way. Silica's is 9.9 eV against a measured 8.9 (Afanas'ev and Stesmans, 2000)."], "quench_ps": 13.8, "partly_crystallised": false, "density_g_cm3": 7.674, "optical_permittivity_zz": 4.029, "gap_ev": {"r2scan": 3.927, "hse06": 4.991, "dielectric_dependent_pbe0": 5.743, "dielectric_dependent_pbe0_with_vibrations": 5.559}, "cations": {"Hf": {"anions_around": 6.333, "median_bond_angstrom": 2.099}, "Ta": {"anions_around": 5.958, "median_bond_angstrom": 1.972}}, "largest_force_left_ev_angstrom": 0.046, "structure_from_learned_potential": {"lattice_angstrom": [[11.252, 0.0, 0.0], [0.0, 11.252, 0.0], [0.0, 0.0, 11.252]], "sites_fractional": [["Hf", 0.7778, 0.0292, 0.4016], ["Ta", 0.2409, 0.6068, 0.9444], ["O", 0.5145, 0.1809, 0.5102], ["O", 0.6987, 0.7244, 0.6421], ["Ta", 0.9292, 0.1287, 0.6067], ["O", 0.2739, 0.9375, 0.7328], ["O", 0.5706, 0.3901, 0.9785], ["Ta", 0.9334, 0.2359, 0.0424], ["O", 0.8915, 0.9441, 0.5375], ["O", 0.9916, 0.6997, 0.4784], ["Hf", 0.5999, 0.1267, 0.6806], ["O", 0.1492, 0.4908, 0.5477], ["O", 0.953, 0.2425, 0.2149], ["O", 0.0726, 0.8341, 0.7004], ["Ta", 0.0968, 0.9915, 0.7854], ["Ta", 0.4094, 0.111, 0.1093], ["O", 0.6449, 0.5012, 0.7346], ["O", 0.734, 0.8997, 0.0366], ["O", 0.552, 0.093, 0.0255], ["O", 0.6279, 0.2864, 0.7619], ["Ta", 0.0243, 0.2793, 0.3621], ["O", 0.6845, 0.0512, 0.8248], ["O", 0.6535, 0.8935, 0.4311], ["O", 0.6412, 0.3946, 0.5044], ["O", 0.8852, 0.0726, 0.0041], ["O", 0.0806, 0.2013, 0.9779], ["O", 0.7631, 0.7586, 0.2738], ["O", 0.2507, 0.7332, 0.0518], ["Hf", 0.4895, 0.4382, 0.8196], ["O", 0.1571, 0.6425, 0.3217], ["Ta", 0.5625, 0.3016, 0.3926], ["Ta", 0.3176, 0.4443, 0.5295], ["O", 0.0797, 0.9373, 0.3941], ["Ta", 0.2848, 0.1244, 0.6345], ["Ta", 0.1818, 0.8893, 0.0939], ["O", 0.0618, 0.6187, 0.9547], ["O", 0.1066, 0.3781, 0.7895], ["O", 0.2519, 0.8646, 0.2646], ["O", 0.8437, 0.9742, 0.2495], ["Ta", 0.2068, 0.029, 0.3322], ["Ta", 0.717, 0.0577, 0.984], ["O", 0.8778, 0.2757, 0.6894], ["O", 0.1878, 0.1411, 0.7839], ["O", 0.1632, 0.1864, 0.3655], ["Ta", 0.7729, 0.3835, 0.7818], ["O", 0.7369, 0.2053, 0.0968], ["O", 0.417, 0.6931, 0.2539], ["O", 0.9435, 0.0509, 0.7642], ["O", 0.944, 0.5694, 0.2234], ["O", 0.2788, 0.2777, 0.5788], ["Ta", 0.2083, 0.3031, 0.9068], ["O", 0.5473, 0.9641, 0.6043], ["Ta", 0.9245, 0.5486, 0.0128], ["Ta", 0.5728, 0.7995, 0.5715], ["O", 0.3757, 0.0812, 0.2798], ["O", 0.016, 0.8352, 0.1302], ["Ta", 0.2737, 0.7834, 0.6781], ["O", 0.1217, 0.9271, 0.937], ["O", 0.4223, 0.124, 0.718], ["Ta", 0.2977, 0.7213, 0.3622], ["O", 0.8066, 0.5676, 0.4027], ["O", 0.3452, 0.6006, 0.4697], ["O", 0.3119, 0.2165, 0.0368], ["O", 0.9109, 0.1503, 0.4269], ["O", 0.2149, 0.7931, 0.5207], ["O", 0.8568, 0.4895, 0.6531], ["O", 0.1454, 0.0391, 0.1772], ["Hf", 0.7116, 0.5552, 0.5607], ["O", 0.2206, 0.4462, 0.9953], ["Ta", 0.6395, 0.3389, 0.1174], ["O", 0.8264, 0.2891, 0.9124], ["O", 0.4419, 0.8319, 0.4299], ["O", 0.5128, 0.262, 0.203], ["O", 0.4358, 0.7505, 0.6653], ["O", 0.6102, 0.6342, 0.1928], ["O", 0.754, 0.1127, 0.5821], ["O", 0.8388, 0.5139, 0.8779], ["O", 0.2229, 0.6678, 0.7848], ["O", 0.5423, 0.9187, 0.2402], ["O", 0.4137, 0.3757, 0.4032], ["Ta", 0.0168, 0.554, 0.3715], ["Hf", 0.019, 0.4033, 0.637], ["Hf", 0.4954, 0.015, 0.4097], ["O", 0.9482, 0.4107, 0.4515], ["O", 0.9887, 0.4003, 0.0442], ["O", 0.657, 0.4142, 0.2792], ["O", 0.1102, 0.4172, 0.3125], ["O", 0.0497, 0.2474, 0.5591], ["O", 0.8258, 0.6766, 0.0796], ["O", 0.3166, 0.0316, 0.4882], ["Ta", 0.7574, 0.5724, 0.2374], ["Ta", 0.849, 0.8409, 0.1486], ["O", 0.3324, 0.9715, 0.0584], ["O", 0.7741, 0.4569, 0.107], ["Ta", 0.0316, 0.8522, 0.5313], ["O", 0.3539, 0.3226, 0.8315], ["Ta", 0.5694, 0.7677, 0.2986], ["O", 0.5938, 0.6673, 0.4523], ["O", 0.6414, 0.1307, 0.3489], ["O", 0.4003, 0.5686, 0.9017], ["O", 0.0999, 0.0355, 0.6034], ["O", 0.4106, 0.4722, 0.6569]]}, "structure_after_r2scan": {"lattice_angstrom": [[11.157, -0.099, -0.319], [-0.099, 11.261, -0.096], [-0.319, -0.096, 11.319]], "sites_fractional": [["Hf", 0.7757, 0.0254, 0.3971], ["Ta", 0.2449, 0.6049, 0.9443], ["O", 0.5166, 0.1852, 0.5067], ["O", 0.7009, 0.7288, 0.6456], ["Ta", 0.9284, 0.1312, 0.6078], ["O", 0.2798, 0.9332, 0.748], ["O", 0.5676, 0.3866, 0.976], ["Ta", 0.9396, 0.2341, 0.0365], ["O", 0.8936, 0.9471, 0.5338], ["O", 0.9915, 0.7009, 0.4822], ["Hf", 0.6006, 0.1315, 0.6765], ["O", 0.1484, 0.496, 0.5501], ["O", 0.956, 0.2387, 0.2118], ["O", 0.0756, 0.8367, 0.6981], ["Ta", 0.1067, 0.992, 0.7875], ["Ta", 0.413, 0.1068, 0.1123], ["O", 0.6488, 0.5055, 0.7312], ["O", 0.7292, 0.8923, 0.0291], ["O", 0.5511, 0.0797, 0.0308], ["O", 0.6305, 0.2916, 0.7577], ["Ta", 0.0206, 0.2771, 0.363], ["O", 0.6791, 0.0539, 0.8242], ["O", 0.653, 0.8912, 0.4315], ["O", 0.6418, 0.4003, 0.5016], ["O", 0.8846, 0.0698, 0.0049], ["O", 0.084, 0.2059, 0.9715], ["O", 0.7605, 0.759, 0.2742], ["O", 0.2541, 0.7336, 0.051], ["Hf", 0.4931, 0.4468, 0.8174], ["O", 0.1485, 0.6454, 0.3262], ["Ta", 0.5586, 0.3032, 0.3891], ["Ta", 0.3143, 0.4457, 0.5224], ["O", 0.0772, 0.9373, 0.3904], ["Ta", 0.2795, 0.1284, 0.6274], ["Ta", 0.1779, 0.8841, 0.0938], ["O", 0.0643, 0.614, 0.9637], ["O", 0.1134, 0.3817, 0.7902], ["O", 0.2469, 0.864, 0.2649], ["O", 0.8362, 0.9747, 0.2447], ["Ta", 0.2029, 0.0297, 0.3285], ["Ta", 0.7143, 0.0529, 0.9833], ["O", 0.88, 0.2804, 0.6863], ["O", 0.197, 0.1436, 0.784], ["O", 0.1587, 0.1836, 0.3708], ["Ta", 0.7783, 0.3878, 0.7788], ["O", 0.7372, 0.2063, 0.0877], ["O", 0.4077, 0.6889, 0.256], ["O", 0.9527, 0.0545, 0.76], ["O", 0.9405, 0.566, 0.229], ["O", 0.2825, 0.2803, 0.5726], ["Ta", 0.2185, 0.3022, 0.9043], ["O", 0.5504, 0.9671, 0.5987], ["Ta", 0.9285, 0.5496, 0.0258], ["Ta", 0.5716, 0.8009, 0.5725], ["O", 0.3727, 0.0826, 0.2803], ["O", 0.0108, 0.8318, 0.1277], ["Ta", 0.2743, 0.7822, 0.6846], ["O", 0.116, 0.9249, 0.9368], ["O", 0.4238, 0.1227, 0.7096], ["Ta", 0.2951, 0.7229, 0.3643], ["O", 0.808, 0.5701, 0.4049], ["O", 0.3458, 0.6006, 0.467], ["O", 0.3202, 0.2107, 0.0296], ["O", 0.9073, 0.152, 0.4273], ["O", 0.2174, 0.7951, 0.5243], ["O", 0.8616, 0.4949, 0.6563], ["O", 0.1398, 0.0376, 0.1725], ["Hf", 0.7146, 0.5606, 0.5618], ["O", 0.231, 0.4449, 0.9977], ["Ta", 0.6393, 0.336, 0.1151], ["O", 0.8351, 0.2878, 0.9063], ["O", 0.4401, 0.8316, 0.4301], ["O", 0.5133, 0.2572, 0.2008], ["O", 0.4373, 0.7536, 0.6654], ["O", 0.6011, 0.6304, 0.1938], ["O", 0.754, 0.1125, 0.5814], ["O", 0.8391, 0.5128, 0.8871], ["O", 0.2198, 0.6651, 0.7863], ["O", 0.5327, 0.9145, 0.2401], ["O", 0.4105, 0.3758, 0.3987], ["Ta", 0.0128, 0.5535, 0.3811], ["Hf", 0.0216, 0.4055, 0.6379], ["Hf", 0.4938, 0.0156, 0.411], ["O", 0.9428, 0.4057, 0.4525], ["O", 0.9895, 0.4016, 0.0558], ["O", 0.6567, 0.4127, 0.2779], ["O", 0.1115, 0.4169, 0.3282], ["O", 0.0547, 0.2465, 0.5681], ["O", 0.8176, 0.672, 0.0848], ["O", 0.3168, 0.0327, 0.4862], ["Ta", 0.7518, 0.5717, 0.2385], ["Ta", 0.8431, 0.8381, 0.1472], ["O", 0.3268, 0.9682, 0.0629], ["O", 0.7706, 0.4546, 0.1098], ["Ta", 0.0351, 0.8573, 0.5286], ["O", 0.3599, 0.3276, 0.8282], ["Ta", 0.5655, 0.766, 0.2984], ["O", 0.5933, 0.669, 0.4524], ["O", 0.6368, 0.1264, 0.3495], ["O", 0.4048, 0.5729, 0.902], ["O", 0.1085, 0.0327, 0.603], ["O", 0.4091, 0.4756, 0.6536]]}, "run_times": ["r²SCAN and HSE06 on the channel in our DFT code, 2 runs (3 to 12 atoms): 24 to 45 s each on 16 vCPUs (AMD EPYC, Intel Xeon).", "melt, quench and vibrations of the glass with PET-MAD, 6 runs (102 atoms): 1,448 to 2,273 s each on 4 vCPUs (AMD EPYC).", "r²SCAN relaxation of the glass in our DFT code, 6 runs (102 atoms): 154 to 651 s each on 16 vCPUs (AMD EPYC, Intel Xeon).", "levels of the glass in our DFT code, once with HSE06 and twice with dielectric-dependent PBE0, 6 runs (102 atoms): 283 to 591 s each on 16 vCPUs (AMD EPYC, Intel Xeon).", "melt and quench of the film with PET-MAD, 16 runs (131 atoms): 1,069 to 2,166 s each on 4 vCPUs (AMD EPYC, Intel Xeon).", "relaxation of the sheet on the film with PET-MAD and D3, 16 runs (167 atoms): 312 to 773 s each on 4 vCPUs (AMD EPYC, Intel Xeon).", "r²SCAN+rVV10 relaxation of the stack in our DFT code, 16 runs (167 atoms): 87 to 355 s each on 16 vCPUs (AMD EPYC, Intel Xeon)."]}